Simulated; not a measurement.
{"material": "amorphous Sb₃₈Ge₂₃S₃₉", "family": "selector and phase-change alloys", "design": {"base": "Sb", "second": "Ge", "second_percent": 23, "third": "S", "third_percent": 39, "fourth": null, "fourth_percent": 0}, "nominal_atomic_percent": {"Ge": 23.0, "S": 39.0, "Sb": 38.0}, "method": "One cell of this glass, which learned potentials quenched from the melt and DFT then relaxed. One cell's values scatter about the glass's. The melts were cooled under a load, which was chosen to bring six trial glasses near their measured densities. So fast a quench leaves more disorder than a real glass has, and the composition may really crystallise or unmix. The cells were relaxed in r²SCAN+rVV10 at one k-point, without spin, first by VASP and then more tightly by our DFT code, which moved this cell's atoms by up to 0.18 Å. The density, the neighbours, the spectrum and HSE06's levels are our DFT code's, of the cells as it left them. The moduli, the formation energy and any dielectric constant are VASP's, of the cells as VASP had left them. A cell counts as relaxed if no force is over 0.15 eV/Å. A learned potential proposes how the ions follow a strain or a field, and directions in which it slides are pinned. That can leave one cell's modulus a fifth too high. The moduli are Voigt's averages, an upper bound. Neighbours are counted within 0.4 Å of the sum of their covalent radii but not across four-membered rings, and their means are over the atoms. The mean bond length averages each kind of bond's median. The formation energy is from the elements' crystals and molecules, whose runs had their own cutoff and k-meshes, with no correction. The electrons' responses are plain r²SCAN's. The spectrum is our DFT code's, of independent electrons on a 2×2×2 mesh, with the empty bands raised by HSE06's shift. Tauc's line is fitted where α is 100,000 to 400,000 per cm. The index is at 1550 nm, from that spectrum alone. The index leaves out the defects' absorption, below the Tauc gap or under 0.25 eV in r²SCAN. A nearly gapless cell's index can be a fifth from the others'. In plain r²SCAN this cell's gap is 0.31 eV at Γ, but 0.02 eV on the spectrum's mesh, so a gap at Γ overstates its band gap.", "check_against_measurements": {"summary": "Against measurements on chalcogenide films and glasses, this method's mean error, and its root-mean-square error in a change, were: density 3% low and 4% (32 cases, and 1 with no value); Young's modulus 14% low and 20% (32 cases); index 7% high and 11% (18 cases); dielectric constant κ 4% high and 24% (8 cases, and 2 with no value); Tauc gap 22% low and 29% (27 cases). Over amorphous materials of all sorts, they were 1% high and 2% for 50 bond lengths, and 1% high and 13% for 53 coordination numbers. Between like materials the Tauc gap did no better than predicting no change. There were too few cases to judge dielectric constant κ. No formation energy or thermal conductivity was compared. The check didn't have our DFT code's relaxation, spectra and levels, so the errors with those are untested.", "properties": {"density": {"bar": "met", "least_change_taken_as_resolved": "10%"}, "Young's modulus": {"bar": "missed, with an error in a change of 20%, against a bar of 13% and 44% for predicting no change", "least_change_taken_as_resolved": "22%"}, "refractive index": {"bar": "missed, with an error in a change of 11%, against a bar of 3.5% and 22% for predicting no change", "least_change_taken_as_resolved": "13%"}, "mean bond length": {"bar": "missed, with an error in a change of 2.7% among films, against a bar of 2% and 22% for predicting no change", "least_change_taken_as_resolved": "4%"}, "mean coordination number": {"bar": "missed, with an error in a change of 13% (15% among films), against a bar of 10% and 69% for predicting no change", "least_change_taken_as_resolved": "17%"}}, "failed": {"Tauc gap, between like materials": "an error in a change of 29%, against a bar of 9% and 24% for predicting no change"}}, "atoms_in_the_cell": {"Ge": 23, "S": 39, "Sb": 38}, "density_g_per_cm3": 4.482, "youngs_modulus_gpa": null, "mean_coordination": 2.84, "mean_bond_length_angstrom": 2.534, "formation_energy_ev_per_atom": -0.085, "refractive_index": 3.951, "tauc_gap_ev": 0.614, "bulk_modulus_gpa": null, "shear_modulus_gpa": null, "hse06_gap_between_levels_at_gamma_ev": 0.434, "failures": ["It gave no response to a field. As VASP had left it, its gap in r²SCAN is under 0.25 eV, which is too narrow for a finite field."], "structure_from_the_learned_potential": {"cubic_cell_side_angstrom": 14.044, "positions_angstrom": {"Ge": [[8.591, 3.486, 12.746], [4.813, 5.767, 6.997], [6.651, 10.039, 11.611], [9.149, 13.062, 11.79], [7.564, 5.332, 4.345], [11.755, 11.738, 13.815], [0.229, 2.601, 13.538], [13.871, 9.376, 11.863], [1.49, 1.226, 10.426], [7.766, 1.441, 2.74], [11.496, 5.355, 4.493], [9.782, 6.493, 1.422], [12.89, 5.015, 6.482], [6.831, 7.699, 8.986], [6.867, 1.677, 10.511], [3.223, 8.635, 13.383], [0.329, 9.227, 1.227], [8.734, 12.104, 3.783], [10.999, 9.415, 0.219], [10.299, 10.153, 10.818], [11.63, 13.096, 5.493], [6.435, 4.71, 2.115], [2.516, 7.117, 4.979]], "S": [[4.003, 13.751, 0.13], [10.907, 11.411, 6.8], [0.588, 2.849, 9.201], [13.94, 11.021, 13.698], [13.241, 5.866, 10.705], [3.074, 10.426, 11.849], [9.599, 13.923, 4.873], [9.726, 5.131, 11.501], [9.446, 2.939, 2.464], [10.359, 10.596, 3.392], [11.619, 8.578, 12.242], [5.949, 8.93, 13.626], [6.094, 2.557, 1.508], [1.715, 13.306, 9.418], [6.562, 0.128, 12.13], [7.789, 8.034, 10.95], [3.074, 7.145, 7.204], [5.868, 6.609, 5.219], [5.384, 9.376, 8.682], [6.535, 3.631, 11.527], [9.05, 8.452, 0.533], [0.658, 11.246, 6.801], [8.565, 12.296, 9.647], [12.275, 8.516, 1.83], [8.438, 7.669, 7.444], [0.79, 7.866, 13.426], [7.948, 5.346, 0.448], [0.141, 0.784, 12.129], [0.443, 7.993, 5.055], [3.474, 1.865, 11.174], [3.91, 3.805, 6.57], [3.654, 7.078, 11.497], [11.677, 8.248, 7.117], [5.544, 1.258, 8.746], [8.756, 10.821, 12.568], [11.569, 12.12, 11.588], [1.544, 4.376, 12.773], [5.859, 5.659, 8.939], [9.019, 1.816, 9.967]], "Sb": [[6.228, 1.924, 4.902], [13.47, 5.309, 2.706], [13.311, 2.5, 3.118], [12.444, 11.878, 3.261], [3.19, 8.943, 9.898], [10.897, 4.213, 7.987], [3.837, 3.494, 13.795], [2.966, 10.346, 1.846], [11.717, 3.862, 10.877], [1.83, 2.276, 1.624], [5.01, 11.868, 6.098], [6.828, 0.07, 7.006], [10.497, 2.885, 4.683], [13.915, 7.318, 7.353], [12.076, 5.719, 0.233], [2.005, 12.618, 3.402], [11.411, 13.828, 1.377], [4.198, 13.55, 11.72], [7.479, 10.501, 5.529], [5.722, 11.34, 1.626], [1.409, 4.933, 10.295], [1.616, 13.625, 0.769], [3.868, 9.359, 4.337], [9.541, 7.119, 4.013], [6.477, 9.077, 3.22], [10.398, 7.005, 8.822], [12.867, 0.49, 7.409], [2.754, 4.429, 4.436], [12.788, 11.727, 8.341], [4.813, 13.255, 3.625], [11.678, 2.943, 13.772], [4.201, 5.964, 1.231], [9.477, 0.038, 8.285], [5.916, 6.587, 12.927], [8.155, 3.661, 6.275], [8.424, 13.24, 1.366], [1.513, 13.531, 6.903], [0.497, 3.055, 5.657]]}}, "structure_relaxed_by_dft": {"cubic_cell_side_angstrom": 14.089, "positions_angstrom": {"Ge": [[8.778, 3.598, 12.768], [4.737, 5.849, 6.954], [6.702, 10.094, 11.642], [9.116, 13.236, 12.05], [7.5, 5.341, 4.333], [12.007, 11.727, 13.845], [0.187, 2.629, 13.617], [13.926, 9.014, 11.705], [1.522, 1.235, 10.511], [7.58, 1.414, 2.851], [11.52, 5.335, 4.486], [9.854, 6.529, 1.414], [12.923, 5.009, 6.538], [6.847, 7.8, 8.951], [7.022, 1.775, 10.614], [3.411, 8.78, 13.339], [0.446, 9.307, 0.888], [8.779, 12.165, 3.926], [11.162, 9.444, 0.089], [10.272, 10.476, 10.822], [11.699, 13.063, 5.663], [6.469, 4.743, 2.076], [2.456, 6.955, 4.703]], "S": [[3.803, 13.795, 14.053], [10.873, 11.495, 7.07], [0.59, 2.843, 9.271], [0.021, 10.914, 13.337], [13.427, 5.949, 10.561], [3.184, 10.49, 11.726], [9.73, 13.947, 4.964], [9.88, 5.278, 11.567], [9.333, 2.829, 2.591], [10.301, 10.57, 3.449], [11.652, 8.555, 12.168], [5.99, 8.9, 13.651], [6.087, 2.59, 1.535], [1.646, 13.307, 9.582], [6.656, 0.339, 12.318], [7.827, 8.095, 10.916], [3.017, 7.236, 6.987], [5.806, 6.657, 5.148], [5.435, 9.511, 8.658], [6.654, 3.754, 11.563], [9.208, 8.524, 0.515], [0.706, 11.19, 6.997], [8.636, 12.43, 9.864], [12.546, 8.781, 1.787], [8.444, 7.729, 7.399], [0.862, 7.724, 13.446], [8.034, 5.414, 0.454], [0.122, 0.824, 12.184], [0.416, 8.059, 4.935], [3.531, 1.94, 11.09], [3.911, 3.806, 6.814], [3.708, 7.108, 11.539], [11.678, 8.293, 6.98], [5.768, 1.246, 8.838], [8.765, 10.905, 12.667], [11.577, 12.359, 11.724], [1.579, 4.349, 12.816], [5.802, 5.811, 8.909], [9.21, 1.85, 10.178]], "Sb": [[6.257, 1.769, 5.149], [13.575, 5.431, 2.738], [13.296, 2.614, 2.97], [12.559, 11.536, 3.645], [3.272, 8.934, 9.859], [10.88, 4.358, 8.073], [3.758, 3.327, 13.821], [2.703, 10.464, 1.884], [11.829, 3.967, 10.843], [1.772, 2.107, 1.681], [4.68, 11.856, 5.767], [6.98, 13.931, 7.182], [10.476, 2.848, 4.795], [13.963, 7.425, 7.232], [12.142, 5.667, 0.268], [1.727, 12.625, 3.456], [12.166, 13.607, 1.638], [4.339, 13.667, 11.746], [7.255, 10.634, 5.482], [5.744, 11.766, 1.416], [1.527, 4.898, 10.305], [1.051, 13.544, 0.864], [3.91, 9.348, 4.221], [9.526, 7.062, 4.019], [6.526, 9.383, 3.011], [10.438, 7.182, 8.776], [12.965, 0.375, 7.577], [2.654, 4.024, 4.67], [12.884, 11.664, 8.54], [4.516, 13.469, 3.426], [11.679, 2.877, 0.063], [4.201, 5.868, 1.111], [9.629, 0.094, 8.455], [5.957, 6.571, 12.877], [8.11, 3.668, 6.287], [8.239, 13.24, 1.564], [1.559, 13.501, 7.04], [0.251, 2.876, 5.709]]}}, "structure_as_vasp_had_left_it": {"cubic_cell_side_angstrom": 14.096, "positions_angstrom": {"Ge": [[8.713, 3.568, 12.805], [4.77, 5.865, 6.952], [6.694, 10.096, 11.665], [9.106, 13.253, 12.033], [7.528, 5.352, 4.34], [12.011, 11.755, 13.835], [0.22, 2.63, 13.64], [13.911, 9.037, 11.686], [1.531, 1.214, 10.534], [7.611, 1.427, 2.84], [11.544, 5.358, 4.468], [9.867, 6.55, 1.41], [12.92, 5.008, 6.53], [6.874, 7.815, 8.968], [6.992, 1.771, 10.597], [3.397, 8.756, 13.344], [0.449, 9.315, 0.867], [8.783, 12.188, 3.92], [11.158, 9.474, 0.09], [10.259, 10.477, 10.823], [11.709, 13.083, 5.663], [6.479, 4.766, 2.085], [2.468, 6.974, 4.713]], "S": [[3.822, 13.803, 14.088], [10.868, 11.49, 7.043], [0.61, 2.817, 9.274], [0.018, 10.933, 13.322], [13.321, 5.843, 10.657], [3.185, 10.485, 11.745], [9.739, 13.974, 4.958], [9.851, 5.205, 11.568], [9.372, 2.837, 2.57], [10.31, 10.592, 3.439], [11.643, 8.571, 12.175], [5.982, 8.901, 13.678], [6.106, 2.608, 1.532], [1.646, 13.286, 9.607], [6.66, 0.342, 12.321], [7.829, 8.088, 10.955], [3.051, 7.26, 6.991], [5.837, 6.679, 5.148], [5.454, 9.527, 8.684], [6.62, 3.752, 11.552], [9.202, 8.547, 0.517], [0.687, 11.186, 7.007], [8.605, 12.42, 9.857], [12.553, 8.8, 1.781], [8.49, 7.79, 7.435], [0.85, 7.732, 13.415], [8.037, 5.431, 0.452], [0.127, 0.816, 12.212], [0.416, 8.05, 4.982], [3.542, 1.913, 11.125], [3.938, 3.818, 6.807], [3.719, 7.101, 11.528], [11.74, 8.316, 7.081], [5.719, 1.219, 8.836], [8.762, 10.926, 12.678], [11.574, 12.37, 11.707], [1.605, 4.337, 12.818], [5.843, 5.816, 8.907], [9.175, 1.846, 10.127]], "Sb": [[6.257, 1.79, 5.121], [13.602, 5.468, 2.709], [13.333, 2.645, 2.994], [12.571, 11.568, 3.625], [3.278, 8.94, 9.862], [10.859, 4.362, 8.049], [3.791, 3.31, 13.859], [2.72, 10.48, 1.849], [11.766, 3.821, 10.875], [1.8, 2.097, 1.707], [4.67, 11.848, 5.774], [6.936, 13.937, 7.159], [10.504, 2.86, 4.784], [14.008, 7.386, 7.285], [12.158, 5.71, 0.237], [1.731, 12.608, 3.468], [12.166, 13.65, 1.615], [4.344, 13.654, 11.769], [7.269, 10.649, 5.493], [5.752, 11.789, 1.412], [1.453, 4.908, 10.318], [1.055, 13.538, 0.873], [3.924, 9.355, 4.19], [9.542, 7.092, 4.021], [6.557, 9.396, 3.006], [10.459, 7.167, 8.832], [12.946, 0.368, 7.621], [2.679, 4.041, 4.666], [12.86, 11.646, 8.543], [4.522, 13.493, 3.443], [11.709, 2.918, 14.05], [4.187, 5.871, 1.127], [9.594, 0.064, 8.425], [5.955, 6.574, 12.883], [8.146, 3.678, 6.302], [8.261, 13.259, 1.545], [1.54, 13.497, 7.069], [0.276, 2.875, 5.714]]}}, "notes_on_the_results": {"why_null": "Values of youngs_modulus_gpa, bulk_modulus_gpa and shear_modulus_gpa that aren't known to be sound are left out."}, "run_times": ["melt and quench on a learned NEP in LAMMPS, and an anneal on PET-MAD-S 1.6, 6 runs (100 atoms): 1,055 to 1,118 s each on 4 vCPUs (AMD EPYC).", "r²SCAN+rVV10 relaxation in our DFT code, 6 runs (100 atoms): 60 to 108 s each on 8 vCPUs (AMD EPYC).", "r²SCAN optical spectrum and HSE06 levels in our DFT code, 6 runs (100 atoms): 86 to 161 s each on 16 vCPUs (AMD EPYC, Intel Xeon)."]}